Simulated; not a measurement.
{"formula": "Mg2Ni3In2", "space_group": "R3m", "property": "electric field gradients and quadrupole couplings", "method": {"name": "r²SCAN", "program": "our DFT code", "known_error": "In our tests on 74 crystals, 83 quadrupole couplings of various elements lay typically 10% from the measured ones, and within 25% four times in five, though small ones can be far off."}, "notes": ["The gradients are for atoms at rest. Vzz is the tensor's principal value of largest size. A coupling is the size of eQVzz/h, for the isotope's tabulated quadrupole moment Q (Stone, IAEA, INDC(NDS)-0833, 2021). A site's number counts its element's sites in the structure's order.", "Spin–orbit coupling is left out, which can move the gradients at and beside In. In our tests it moved some heavy elements' by next to nothing, and Bi's in Bi₂Se₃ by over half."], "caution": "Some of these results are doubtful; see the notes after them.", "structure": {"cell": {"a": 4.319, "c": 20.865}, "sites": [["Mg", "3a", 0, 0, 0], ["Mg", "3a", 0, 0, 0.4899], ["Ni", "3a", 0, 0, 0.1269], ["Ni", "3a", 0, 0, 0.6146], ["Ni", "3a", 0, 0, 0.8713], ["In", "3a", 0, 0, 0.2503], ["In", "3a", 0, 0, 0.7431]], "relaxed_in": "r²SCAN", "starting_structure": "a guess, made by putting other elements into another crystal's structure, and relaxing or resizing it with learned potentials"}, "values": {"sites": {"Mg1": {"Vzz_1e21_V_per_m2": -1.44, "asymmetry": 0.0, "isotope": "25Mg", "quadrupole_coupling_size_MHz": 6.92, "highest_NQR_line_MHz": 2.08}, "Mg2": {"Vzz_1e21_V_per_m2": 1.34, "asymmetry": 0.0, "isotope": "25Mg", "quadrupole_coupling_size_MHz": 6.46, "highest_NQR_line_MHz": 1.94}, "Ni1": {"Vzz_1e21_V_per_m2": 0.67, "asymmetry": 0.0, "isotope": "61Ni", "quadrupole_coupling_size_MHz": 2.64, "highest_NQR_line_MHz": 1.32}, "Ni2": {"Vzz_1e21_V_per_m2": -1.4, "asymmetry": 0.0, "isotope": "61Ni", "quadrupole_coupling_size_MHz": 5.5, "highest_NQR_line_MHz": 2.75}, "Ni3": {"Vzz_1e21_V_per_m2": 0.48, "asymmetry": 0.0, "isotope": "61Ni", "quadrupole_coupling_size_MHz": 1.87, "highest_NQR_line_MHz": 0.935}, "In1": {"Vzz_1e21_V_per_m2": 10.1, "asymmetry": 0.0, "Vzz_axis": "along c (towards a neighbouring Ni)", "isotope": "115In", "quadrupole_coupling_size_MHz": 188, "highest_NQR_line_MHz": 31.3}, "In2": {"Vzz_1e21_V_per_m2": -9.75, "asymmetry": 0.0, "Vzz_axis": "along c (towards a neighbouring Ni)", "isotope": "115In", "quadrupole_coupling_size_MHz": 182, "highest_NQR_line_MHz": 30.3}}}, "ground_state": {"method": "r²SCAN", "program": "our DFT code", "energy_above_hull_meV_per_atom": 4, "magnetic_order": "none"}, "notes_on_the_results": {"notes": ["By Löwdin's projections, In1's p orbital along the axis of Vzz holds 0.87 electrons, and the two across it 1.03 each on average; In2's p orbital along the axis of Vzz holds 1.07 electrons, and the two across it 0.93 each on average. These counts move charge from anions to cations, so they compare only between sites with like neighbours, and to about 0.03 electron. In our tests an imbalance of under 0.2 electron followed the gradient poorly.", "The gradient at Ni1, Ni2 and Ni3 is less sure than the known error says. In our repeats of gradients over 0.3 × 10²¹ V/m² that passed our other checks, our DFT code's and VASP's sizes differed by over a quarter at 17 of 48 sites of Ni and 12 of 44 of Ir, against 4% of all others.", "At Mg1, Mg2, Ni1, Ni2 and Ni3, a coarser mesh of k-points may change the gradient by up to a quarter, or by 0.04 × 10²¹ V/m² where it is small.", "The remaining notes are on the crystal's structure and ground state.", "Learned potentials relaxed some other structures of this formula and put them higher, and DFT didn't calculate them, so one may still be lower."]}, "run_times": {"this_property": ["Our DFT code, r²SCAN single point with electric field gradients (7 atoms, 4,000 k-points): 28 s on 16 vCPUs (AMD EPYC).", "Our DFT code, r²SCAN single point with electric field gradients (7 atoms, 1,728 k-points): 36 s on 4 vCPUs (AMD EPYC).", "Our DFT code, r²SCAN single point (7 atoms, 864 k-points): 34 s on 4 vCPUs (AMD EPYC).", "Together these used 12 vCPU-minutes."]}}